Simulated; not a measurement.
{"property": "binding energies and charge levels of a defect pair", "host": "germanium", "formula": "Ge", "space_group": "Fd-3m", "defect": "S on a site of Ge next to Si on a site of Ge", "symbol": "S_Ge–Si_Ge", "method": "The defects' values and the gaps are calculated by DFT, and not measured. The main ones are the hybrid HSE06's, with r²SCAN's beside them where those were obtained. The program is the DFT code, a plane-wave PAW code, at 420 eV, with one mean-value k-point in each supercell. In every functional the cell is held at r²SCAN's lattice, and the host's sites and the distances between them are r²SCAN's. At each charge r²SCAN relaxed many starts in the small cell (sites, bonds made or broken, spins and random moves), and the best of those in the main cell. HSE06 then relaxed the best few at the charges that might be stable, with further starts where a carrier might settle on one atom. In the main cell the lowest states' energies add r²SCAN's change from that k-point to a 2×2×2 mesh. Charged cells have Kumagai and Oba's correction (Phys. Rev. B 89, 195205), by our own code, with the static permittivity. Band edges are the perfect crystal's in the same functional, a hybrid's from a coarse mesh plus r²SCAN's change to a fine one, and they aren't shifted to the measured gap. As a check of the size, r²SCAN's lowest structures were relaxed again in the large cell. There is no spin–orbit coupling, dispersion term or vibrational energy. Each run's spin is collinear and fixed. Open shells with no net spin were tried only on dangling bonds in a covalent crystal, or where some moments had turned over by themselves. Holes on separate anions were mostly tried only with parallel spins, so their net spin is undecided.", "known_error": "Against 60 measured levels of pairs, most of them in Si and none a deep one in an oxide, this method's HSE06 missed by 0.09 eV on average and by at most 0.42, so close levels or spins may be in the wrong order, and 14 of the 60 came out metastable or at or beyond a band's edge. Against 18 measured binding energies HSE06 missed by 0.21 eV on average and by at most 0.74, nearly always binding too strongly. Other functionals' values weren't checked against measurements. Levels in wide-gap oxides and nitrides are probably less sure, since they move with the share of exact exchange. The large cell moved about 95% of r²SCAN's levels and bindings by 0.09 eV or less, though it tends to move a layered host's further. Searching 61 defects again, with three times the random moves, found a lower state in HSE06 for 5 of them, by 0.2 to 0.5 eV, and at 7 of 183 stable charges.", "definitions": "The two parts are nearest neighbours of their kinds of site, and an interstitial lies beside its partner or on an atom beside it. A binding energy is the separate parts' energy less the pair's, so it's positive where they attract. At a fixed charge the parts share it in the cheapest way that their counted states allow, which may leave a hole (h⁺) or an electron (e⁻) to the crystal. At a given Fermi level each has its own stable charge, and electrons come and go at that level. A neutral defect is the lowest of its neutral state and its charged ones with their carriers given to the crystal, at the band's edge or self-trapped. Each charge has the lowest sites, shape and spin that were found for it, so a level may join states on unlike sites. Levels are thermodynamic. Stable charges, structures and unlabelled values are HSE06's. A level at or just beyond an edge is of a localised state, and may lie inside the real gap, above all where HSE06's is too narrow. Another functional's values are for the same charges, from its own valence band, and may lie outside its own gap. They're left out where no such state was obtained in it, or its lowest isn't counted. A state isn't counted if a carrier has over 30% of its weight spread on the far half of the atoms, so shallow, hydrogen-like levels are missing, and such a donor or acceptor shows as charged across the gap. Nor is one in which the host breaks down at an extreme charge, by joining its anions with more holes than the parts bring or by further atoms leaving their sites, though most that have a milder charge's shape do count, as do most pairs with v_O at +2. Such states weren't searched in full. A state's energy is its cell's less the perfect cell's, with its electrons exchanged at the valence band's top and no reservoir for its atoms. Its nearest atoms are in Å from its middle. An atom's moment is the spin in its share of the cell, which can be a neighbour's dangling bond's. A small v is a vacancy.", "notes_with_values_in_HSE06_unless_they_name_another_method": [], "band_gap_eV": {"HSE06": 0.75, "r2SCAN": 0.35}, "binding_energies": {"at_fixed_charge": [{"reaction": "S_Ge(+2) + Si_Ge(0) → S_Ge–Si_Ge(+2)", "binding_eV": {"HSE06": -0.05, "r2SCAN": -0.04, "r2SCAN_in_the_large_cell": -0.04}}, {"reaction": "S_Ge(+1) + Si_Ge(0) → S_Ge–Si_Ge(+1)", "binding_eV": {"HSE06": 0.01, "r2SCAN": -0.01, "r2SCAN_in_the_large_cell": 0.02}}, {"reaction": "S_Ge(0) + Si_Ge(0) → S_Ge–Si_Ge(0)", "binding_eV": {"HSE06": 0.05}}], "by_fermi_level_in_HSE06": [{"fermi_level": "the valence band's top", "reaction": "S_Ge(+2) + Si_Ge(0) → S_Ge–Si_Ge(+2)", "binding_eV": {"HSE06": -0.05}}, {"fermi_level": "mid-gap", "reaction": "S_Ge(+1) + Si_Ge(0) → S_Ge–Si_Ge(+1)", "binding_eV": {"HSE06": 0.01}}, {"fermi_level": "the conduction band's bottom", "reaction": "S_Ge(0) + Si_Ge(0) → S_Ge–Si_Ge(0)", "binding_eV": {"HSE06": 0.05}}], "between_neutral_defects_in_HSE06": {"binding_eV": {"HSE06": 0.05}, "with_their_carriers_in_the_crystal": []}, "further_apart_in_r2SCAN": {"charge": 2, "about": "Some pairings beyond nearest neighbours, on the nearest pair's kinds of site, each relaxed once at its spin, with no search. A negative energy means that it's bound more strongly.", "pairings": [{"sites_apart_Å": 4.01, "energy_above_the_nearest_pair_eV": {"r2SCAN": -0.03}}, {"sites_apart_Å": 4.71, "energy_above_the_nearest_pair_eV": {"r2SCAN": -0.05}}, {"sites_apart_Å": 5.68, "energy_above_the_nearest_pair_eV": {"r2SCAN": -0.05}}]}}, "stable_charges_in_HSE06": [2, 1, 0], "charge_transition_levels": [{"transition": "(+2/+1)", "above_valence_band_eV": {"HSE06": 0.23, "r2SCAN": 0.01, "r2SCAN_in_the_large_cell": 0.04}, "below_conduction_band_in_HSE06_eV": 0.52}, {"transition": "(+1/0)", "above_valence_band_eV": {"HSE06": 0.42}, "below_conduction_band_in_HSE06_eV": 0.33}], "levels_at_or_just_beyond_an_edge_in_HSE06": [{"transition": "(0/-1)", "above_valence_band_eV": {"HSE06": 0.83}, "below_conduction_band_in_HSE06_eV": -0.08}], "parts_alone": {"S_Ge": {"stable_charges_in_HSE06": [2, 1, 0], "charge_transition_levels": [{"transition": "(+2/+1)", "above_valence_band_eV": {"HSE06": 0.29, "r2SCAN": 0.04, "r2SCAN_in_the_large_cell": 0.1}, "below_conduction_band_in_HSE06_eV": 0.46}, {"transition": "(+1/0)", "above_valence_band_eV": {"HSE06": 0.45, "r2SCAN": 0.27, "r2SCAN_in_the_large_cell": 0.4}, "below_conduction_band_in_HSE06_eV": 0.3}]}, "Si_Ge": {"stable_charges_in_HSE06": [0], "charge_transition_levels": []}}, "states": [{"method": "HSE06, with r²SCAN's change to the finer mesh in its energy", "charge": 2, "stable_for_fermi_levels_eV": [0.0, 0.23], "net_spin_μB": 0, "structure": "One S lies on a 4-fold site of Ge, with 1 Si at 2.36 Å and 3 Ge at 2.56 to 2.58 Å. One Si lies on a 4-fold site of Ge, with 1 S at 2.36 Å and 3 Ge at 2.43 Å. Those two atoms are 2.36 Å apart.", "energy_eV": {"HSE06": 7053.927}, "of_which_Kumagai_Oba_correction_eV": 0.219, "nearest_atoms": ["S 0.68 -0.68 0.68", "Si -0.68 0.68 -0.68", "Ge -2.07 2.08 0.73", "Ge -2.07 -0.73 -2.08", "Ge 0.74 2.08 -2.08", "Ge -0.75 -2.19 2.19", "Ge 2.19 -2.18 -0.76", "Ge 2.19 0.76 2.18"]}, {"method": "HSE06, with r²SCAN's change to the finer mesh in its energy", "charge": 1, "stable_for_fermi_levels_eV": [0.23, 0.42], "net_spin_μB": 1, "structure": "One S lies 0.37 Å from a 4-fold site of Ge, with 1 Si at 2.27 Å and 3 Ge at 2.45 to 2.98 Å. One Si lies on a 4-fold site of Ge, with 1 S at 2.27 Å and 3 Ge at 2.40 to 2.44 Å. Those two atoms are 2.27 Å apart. Its largest moments, in μB, are 0.48 on Ge and 0.11 on S.", "energy_eV": {"HSE06": 7054.155}, "of_which_Kumagai_Oba_correction_eV": 0.041, "nearest_atoms": ["S 0.74 -0.61 0.61", "Si -0.74 0.61 -0.61", "Ge 0.61 2.01 -2.01", "Ge -2.18 1.93 0.85", "Ge -2.18 -0.85 -1.93", "Ge 2.07 0.66 2.23", "Ge 2.07 -2.23 -0.66", "Ge -0.91 -2.36 2.36"], "next_state_found": {"method": "HSE06, with r²SCAN's change to the finer mesh in its energy", "higher_by_eV": {"HSE06": 0.03}, "net_spin_μB": 1, "structure": "One S lies on a 4-fold site of Ge, with 1 Si at 2.33 Å and 3 Ge at 2.57 to 2.62 Å. One Si lies on a 4-fold site of Ge, with 1 S at 2.33 Å and 3 Ge at 2.42 Å. Those two atoms are 2.33 Å apart. Its largest moments, in μB, are 0.16 on Ge, 0.13 on Ge and 0.12 on Ge."}}, {"method": "HSE06, with r²SCAN's change to the finer mesh in its energy", "charge": 0, "stable_for_fermi_levels_eV": [0.42, 0.75], "net_spin_μB": 0, "structure": "One S lies between the sites, with 1 Si at 2.25 Å and 2 Ge at 2.42 Å. One Si lies on a 4-fold site of Ge, with 1 S at 2.25 Å and 3 Ge at 2.39 to 2.44 Å. A 4-fold site of Ge is empty, 1.02 Å from the S and 2.49 Å from the Si. Those two atoms are 2.25 Å apart.", "energy_eV": {"HSE06": 7054.574}, "of_which_Kumagai_Oba_correction_eV": 0, "nearest_atoms": ["S 0.81 0.09 0.09", "Si -1.07 -0.79 -0.79", "Ge -0.98 1.97 1.96", "Ge 0.26 -2.19 -2.19", "Ge 1.76 2.11 -0.82", "Ge 1.76 -0.83 2.11", "Ge -2.51 0.71 -2.06", "Ge -2.51 -2.07 0.71", "Ge 3.17 -2.21 0.66", "Ge 3.17 0.67 -2.21"], "next_state_found": {"method": "HSE06, with r²SCAN's change to the finer mesh in its energy", "higher_by_eV": {"HSE06": 0.16}, "net_spin_μB": 0, "structure": "One Si lies on a 4-fold site of Ge, with 1 S at 2.34 Å and 3 Ge at 2.40 to 2.43 Å. One S lies on a 4-fold site of Ge, with 1 Si at 2.34 Å and 3 Ge at 2.50 to 2.63 Å. Those two atoms are 2.34 Å apart."}}, {"method": "HSE06, with r²SCAN's change to the finer mesh in its energy", "charge": -1, "stable_for_fermi_levels_eV": null, "net_spin_μB": 1, "structure": "One S lies between the sites, with 1 Si at 2.17 Å and 2 Ge at 2.33 to 2.69 Å. One Si lies on a 4-fold site of Ge, with 1 S at 2.17 Å and 3 Ge at 2.39 to 2.46 Å. A 4-fold site of Ge is empty, 1.15 Å from the S and 2.56 Å from the Si. Those two atoms are 2.17 Å apart. Its largest moments, in μB, are 0.37 on Ge and 0.12 on S.", "energy_eV": {"HSE06": 7055.402}, "of_which_Kumagai_Oba_correction_eV": 0.093}, {"method": "HSE06, with r²SCAN's change to the finer mesh in its energy", "charge": -2, "stable_for_fermi_levels_eV": null, "net_spin_μB": 0, "structure": "One S lies between the sites, with 1 Si at 2.14 Å and 3 Ge at 2.28 to 2.93 Å. One Si lies on a 4-fold site of Ge, with 1 S at 2.14 Å and 3 Ge at 2.38 to 2.46 Å. A 4-fold site of Ge is empty, 1.49 Å from the S and 2.61 Å from the Si. Those two atoms are 2.14 Å apart.", "energy_eV": {"HSE06": 7056.283}, "of_which_Kumagai_Oba_correction_eV": 0.312}], "search": {"charges_tried": [-4, -3, -2, -1, 0, 1, 2, 3, 4], "r2SCAN_relaxations_in_the_small_cell": 429, "r2SCAN_relaxations_in_the_main_cell": 40, "HSE06_relaxations": 14}, "host_crystal": {"lattice": "relaxed in r²SCAN", "primitive_cell_Å": ["0.0000 2.8377 -2.8377", "-2.8373 -2.8377 0.0000", "0.0000 2.8377 2.8377"], "atoms_Å": ["Ge -2.1280 0.7094 -2.1283", "Ge -0.7093 2.1283 2.1283"], "static_permittivity_in_r2SCAN_xx_yy_zz": [17.6, 17.6, 17.6], "supercells": {"small": {"atoms": 64, "nearest_image_Å": 11.3}, "main": {"atoms": 216, "nearest_image_Å": 17.0, "matrix": [[3, 6, 3], [3, 0, 3], [3, 0, -3]], "k_point": [0.23, -0.23, -0.25]}, "large": {"atoms": 440, "nearest_image_Å": 23.7}}}, "run_times": ["search of many r²SCAN relaxations, four at a time, in the small cell, 12 runs (64 atoms): 782 to 4,579 s each on 16 vCPUs (AMD EPYC, Intel Xeon).", "r²SCAN relaxation, in the main cell: 79 s on 32 vCPUs (AMD EPYC).", "r²SCAN relaxation, in the main cell, 42 runs: 6 to 36 s each on one H100.", "HSE06 band edges, in the primitive cell (2 atoms): 10 s on 32 vCPUs (AMD EPYC).", "r²SCAN band edges, in the primitive cell, 2 runs (2 atoms): 6 to 20 s each on 32 vCPUs (AMD EPYC).", "HSE06 relaxation, in the main cell, 15 runs: 16 to 63 s each on one H100.", "r²SCAN single point, in the main cell on 2×2×2 k-points: 239 s on 32 vCPUs (AMD EPYC).", "r²SCAN single point, in the main cell on 2×2×2 k-points, 26 runs: 10 to 21 s each on one H100.", "r²SCAN single point, in the main cell, 9 runs: 5 to 8 s each on one H100.", "r²SCAN relaxation, in the large cell, 5 runs: 14 to 66 s each on one H100.", "r²SCAN relaxation, in the main cell: 193 s on 16 vCPUs (AMD EPYC)."]}